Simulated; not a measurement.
{"formula": "CsVO3", "space_group": "Pbcm", "property": "relaxed structure and ground state", "method": {"name": "rVV10", "program": "VASP 6.6.1", "in_general": "The crystal is relaxed with density functional theory in VASP, a plane-wave PAW code, using rVV10, a nonlocal van der Waals functional, with spin. DFT starts from a learned potential's guess (PET-MAD or PET-OMat) where that lies near the starting structure, and from the starting structure too where the guess goes far. A few collinear magnetic orders are tried wherever a moment survives, and the relaxation keeps the starting symmetry unless such an order lowers it. All this is at 0 K, for perfectly ordered crystals, without zero-point energy, spin–orbit coupling or a Hubbard U. VASP gives the energies, forces and stresses, and our own optimiser moves the atoms and the cell, with the stress corrected for the finite cutoff."}, "values": {"volume_Å3_per_atom": 19.1, "density_g_per_cm3": 4.03, "formation_energy_eV_per_atom": -2.539, "band_gap_eV": 2.94, "least_direct_gap_eV": 2.96, "magnetic_order": "none"}, "structure": {"cell": {"a": 5.408, "b": 12.131, "c": 5.824}, "sites": [["Cs", "4d", 0.075, 0.0989, 0.25], ["V", "4d", 0.4522, 0.8299, 0.25], ["O", "4c", 0.4511, 0.25, 0], ["O", "4d", 0.146, 0.8464, 0.25], ["O", "4d", 0.4101, 0.4521, 0.25]], "relaxed_in": "rVV10", "starting_structure": "a measured one from the Crystallography Open Database", "before_relaxation": {"space_group": "Pbcm", "cell": {"a": 5.393, "b": 12.249, "c": 5.786}, "sites": [["Cs", "4d", 0.0817, 0.099, 0.25], ["V", "4d", 0.4511, 0.8277, 0.25], ["O", "4c", 0.4545, 0.25, 0], ["O", "4d", 0.1512, 0.8459, 0.25], ["O", "4d", 0.4099, 0.4467, 0.25]]}}, "measured": ["Measured at an unlisted temperature: a = 5.393 Å, b = 12.249 Å and c = 5.786 Å (Hawthorne and Calvo, Journal of Solid State Chemistry 22, 157, 1977; COD 1527493). The relaxed volume is the same. In the measured cell, the relaxed fractional coordinates put every atom within 0.07 Å of its measured place."], "notes_on_the_results": {"notes": ["Relaxed CsVO₃: space group Pbcm, 20 atoms in the primitive cell, 19.10 Å³ per atom, 4.03 g/cm³", "Neighbours: Cs has 10 O at 3.09 to 3.49 Å [2 more O at 4.11 Å]. V has 4 O (1 at 1.66, 1 at 1.67 and 2 at 1.83 Å) [VO₄ tetrahedron, uneven bonds]. O1 has 2 V at 1.83 Å (147° apart) and 2 Cs at 3.10 Å. O2 has 1 V at 1.67 Å and 4 Cs (1 at 3.09, 2 at 3.22 and 1 at 3.23 Å). O3 has 1 V at 1.66 Å and 4 Cs (1 at 3.17, 1 at 3.30 and 2 at 3.49 Å). The shortest V–V distance is 3.50 Å, Cs–V 3.79 Å and Cs–Cs 3.86 Å.", "Formation energy: −2.539 eV per atom, from bcc Cs (space group Im-3m), bcc V (space group Im-3m) and O₂ molecules.", "Magnetism: no moments survive from a start with parallel spins.", "Band gap (rVV10): 2.94 eV, indirect, from a point near k = (0.5, 0, 0.33) to the zone-boundary point k = (0.5, 0, 0). The least direct gap is 2.96 eV, at the zone-boundary point k = (0.5, 0, 0). Here k is in the reciprocal axes of the conventional cell."]}, "run_times": {"this_calculation": ["VASP, rVV10 single point, 2 runs (20 atoms): 1.8 min (18 k-points, spin-polarised, light settings) and 2.2 min (60 k-points) on 32 vCPUs (AMD EPYC).", "The learned potential PET-OMat, finite-difference Hessian to precondition DFT's relaxation (20 atoms): 12 s on 4 vCPUs (AMD EPYC).", "VASP, rVV10 relaxation (20 atoms, 18 k-points, 7 steps): 8.5 min on 32 vCPUs (AMD EPYC).", "VASP, rVV10 single point with band energies (20 atoms, 24 k-points, bands at 81 k-points): 6.0 min on 32 vCPUs (AMD EPYC).", "Together these used 9.9 vCPU-hours."]}}